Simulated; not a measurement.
{"film": "amorphous InGaZnO₄", "defect": "one F in place of an O", "series": "F atoms in place of O in amorphous InGaZnO₄, from site to site", "method": "Plane-wave PAW DFT in our DFT code, at the one k-point (¼, ¼, ¼) and at the film's own fixed lattice. r²SCAN found the structures, with the middle of a smooth cutoff at 330 eV in the searches and then at 540 eV. HSE06, DD-PBE0 and HISS are single points at those structures, at 510 eV. DD-PBE0 has 1/ε∞ = 0.276 of exact exchange, by the film's calculated ε∞, and HISS is a double range-separated hybrid. An even number of electrons was relaxed without spin, and then tested for a lower magnetic state in r²SCAN, but not in the hybrids. \"HSE06, relaxed\" is no single point, but has each structure converged again in HSE06. At each charge DFT relaxed starting structures about the site. Where a first round of those gave a form of the wanted sort, with an even number of electrons, a learned potential proposed more. The lowest form of that sort was taken, which needn't be the lowest in the cell. Where hops were searched, it then settled, step by step, into any lower minimum that it reaches with its charge kept, either over less than 0.2 eV or, if that minimum is no hop away, by a way no higher than its lowest hop. The film wasn't annealed about it. At +1 it's the ion F⁻ at the chosen O's site, or within 2.5 Å of it. At −1, r²SCAN searched for a form that traps two further electrons on metals, of which one lies within 4.2 Å of that site or of the ion. Where there is none, or the level (+1/−1) lies over the conduction edge, it's a shallow donor as far as this search shows, and any such trap is at most metastable. Its starts had the ion at or beside its site, so that form and level are for an ion that has had no time to diffuse away. Parting into a neutral vacancy and a distant ion is often lower, and is estimated apart, where both were calculated. That adds the vacancy's formation energy to that of the added ion that is its cell's lowest in r²SCAN, with no interaction or barrier. Charge 0 wasn't searched, since all three traps of one electron that we tested gave it to the band in a larger cell. A formation energy has the Fermi level at the same method's conduction edge, counts F from ½F₂ and O from ½O₂ at rest, and has Kumagai and Oba's correction for a charge's images. A level (q/q′) is the Fermi level at which those charges' lowest forms tie. Unless they say otherwise, levels are counted from the same method's conduction edge in the perfect cell, with its atoms at rest, so a positive one is in the band. The valence edge is that cell's highest filled level, and a level under it means that the holes would rather be in the band. Two charges' forms may lie at different places, and what is calculated from both then includes the energy of that move. The edges are from a 2×2×2 mesh through Γ. Electrons that spread over more than a quarter of the atoms are the band's, and give no value. Atoms' charges and spins, lengths and harmonic wavenumbers are r²SCAN's, the last with all but the defect's own atoms held. A free energy adds the ideal gases, those atoms' modes and an O₂'s spin states, less the chosen O's three modes for each O of the film that those atoms include or replace, and no other change in the film's vibrations or edges. To see whether the glass itself had relaxed, each of r²SCAN's forms was undone and relaxed, which can miss a gain. A form one hop away wasn't, and may include one. It's the end of a hop that was recorded, and others may end lower. In, Ga and Zn count as bonded to O, F or N within 2.65, 2.35 and 2.5 Å, and to Cl within 0.35 more. Two anions are bonded within 2.1 Å, or 2.3 with Cl. A metal's count of O leaves out an added O₂. Its bond to O is broken or made if it passes that length by 0.15 Å on both sides. Coordinates are in Å from the middle of the defect's anions, or from the O that has most of a lone hole, as are a form's distances to the chosen site and to other forms. The film's change leaves out any atom that is added or taken out, with its bonds.", "film's_making": "The film is modelled by 8 cubic, periodic and stoichiometric cells of 168 atoms, with no surface and no hydrogen of their own. A learned potential cooled each from a melt, at 10 K/ps from 1,900 to 700 K, at no pressure. r²SCAN relaxed the cells to zero pressure, though a cube keeps a shear stress of about 1 GPa, and aged them: it put a vacancy (neutral, and +2) or a proton at each O, or a hydride beside each metal atom, relaxed, undid that and relaxed again, and kept any form that was over 0.04 eV lower with no O–O or metal–metal bond. A wider search can still find lower ones. A sputtered or ALD film isn't made so, and its structure may differ.", "known_errors": "At 30 sites of ten such defects in three compositions, r²SCAN's search was repeated with up to twice the starts and other random shakes. Of their 55 forms, 51 kept their energy within 0.05 eV. The other four differed by 0.3 to 0.5 eV (20 to 35% of r²SCAN's mean gap), two each way, so a search can miss a lower form. The two that fell were among the five traps beside F or Cl, so the level (+1/−1) may well be too high, there by 0.15 eV. In cells four times as large, relaxed again in r²SCAN at the lower cutoff and with no new search, 55 formation energies moved by 0.13 eV, and 39 levels by 0.12 (root mean squares; both about 9% of that gap). Those of charged added O, of two holes and of two trapped electrons moved by up to 0.5. At the same structures, 16 r²SCAN levels differed in VASP by 0.04 eV, and 47 formation energies by 0.08 (root mean squares; 3 and 6% of that gap). From each method's conduction edge, 27 two-electron levels of added O, and of N, F or Cl in an O's place, lay on average 0.60 eV higher in r²SCAN than in the RPA with G₀W₀'s edge, and 0.42 higher in HSE06 (20 and 14% of G₀W₀'s gap). DD-PBE0's and HISS's differed from the RPA's by 2 and 4% of it (root mean squares).", "lab_check": "No energy or level of this defect in an amorphous film was compared with a measurement, so those and their trends with composition are unchecked. In crystals, the enthalpies of making ZnF₂ and GaF₃ from their metals' oxides and F₂, with O₂ given off, were compared with measured ones, at 298 K and with r²SCAN's harmonic modes. HSE06's were 2.5% off (0.05 eV for each F; a root mean square), within our bar of 0.2 eV, r²SCAN's and DD-PBE0's 3%, and HISS's 6%. In crystalline In₂O₃ and ZnO, r²SCAN's search found no form that traps further electrons. That agrees with measured films of In₂O₃ and (Mg,Zn)O, in which F is a shallow donor, though most of their F gives no carrier. HSE06's gap of amorphous InGaZnO₄ is 21% under measured ones, and DD-PBE0's and HISS's are 8 to 9% over.", "cell": {"atoms": "In24 Ga24 Zn24 O96", "side_Å": 12.84, "film's_density_g/cm³": 5.84}, "site": "cell 5, site 102 (In2GaZn), an O that was chosen at random, apart from its cell's others", "that_O_in_the_perfect_film": {"its_metals_(and_how_many_O_each_has)": "Zn at 1.97 Å (4 O), Ga at 2.01 Å (6 O), In at 2.11 Å (5 O), In at 2.54 Å (5 O)", "Bader_charge_e": -1.3, "electron's_potential_energy_over_the_mean_at_O_eV": 0.4, "atoms_within_3.5_Å_of_it_xyz": "O 0.00 0.00 0.00; Zn 1.63 -0.09 -1.10; Ga -0.36 -0.62 1.87; In -0.48 2.04 0.20; In -2.49 -0.29 -0.46; O -0.90 1.18 2.23; O -2.01 -1.39 1.24; O 1.53 -0.45 2.49; O 1.06 -1.29 -2.49; O -2.46 1.74 -0.23; O -0.25 2.39 -1.92; O 3.08 -0.33 0.23; O 0.36 -2.62 1.69; Zn -0.65 -2.22 -2.17; Ga 2.70 0.76 1.68; O 2.17 2.32 0.93; O -2.14 -1.02 -2.46"}, "cell's_gap_eV": {"r²SCAN": 1.36, "HSE06": 2.48, "DD-PBE0": 3.43, "HISS": 3.39, "HSE06, relaxed": 2.52}, "calculated_static_permittivity_in_the_correction": 13.1, "charges": [{"charge": "+1", "starting_structures": "22", "it_is": "a fluoride ion", "its_anions": [{"atom": "F", "its_metals_(and_how_many_O_each_has)": "Zn at 2.11 Å (3 O), In at 2.18 Å (4 O), Ga at 2.25 Å (5 O)", "Bader_charge_e": -0.81}], "from_the_chosen_site_Å": 0.2, "film's_change": {"furthest_move": "Zn by 0.30 Å"}, "atoms_within_3.5_Å_xyz": "F 0.00 0.00 0.00; Zn 1.71 -0.15 -1.22; In -0.68 2.05 0.25; Ga -0.56 -0.72 2.06; O -1.05 1.11 2.22; O -2.15 -1.36 1.23; O 1.32 -0.51 2.49; In -2.86 -0.34 -0.42; O 0.88 -1.35 -2.42; O 2.93 -0.39 0.27; O -0.44 2.26 -1.86; O -2.64 1.65 -0.17; Ga 2.51 0.71 1.71; O 1.95 2.25 0.93; O 0.17 -2.67 1.73; Zn -0.86 -2.28 -2.13; In 2.28 -2.24 1.38", "its_own_atoms'_wavenumbers_cm⁻¹": [355, 256, 195], "formation_energy_eV": {"r²SCAN": -1.31, "HSE06": -1.1, "DD-PBE0": -0.71, "HISS": -0.78, "HSE06, relaxed": -1.06}, "of_which_the_images'_correction_in_r²SCAN_eV": 0.13, "to_add_for_a_free_energy_eV": {"against": "1 bar of F₂ and 0.2 bar of O₂", "100 °C": -0.07, "250 °C": -0.09, "400 °C": -0.12}}, {"charge": "−1", "starting_structures": "47, of which 35 shared their charge with a band, or had no bond to hold it and 1 trapped their charge on other atoms", "it_is": "a fluoride ion, with two electrons trapped near it", "its_anions": [{"atom": "F", "its_metals_(and_how_many_O_each_has)": "Ga at 2.21 Å (5 O), In at 2.22 Å (5 O), Zn at 2.29 Å (2 O)", "Bader_charge_e": -0.82}], "trapped_electrons": {"of_the_highest_filled_level": "Zn with 2 O has 20% (and gains 0.47 e), Ga with 3 O has 19% (and gains 0.63 e)", "closest_of_those_metals": "Zn–Ga at 2.40 Å, against 2.98 in the perfect film"}, "from_the_chosen_site_Å": 0.08, "film's_change": {"furthest_move": "O by 2.82 Å", "move_over_0.5_Å": "3 O, 1 Ga and 1 Zn", "bonds_broken": "1 In–O, 2 Ga–O and 2 Zn–O", "bonds_made": "2 In–O and 1 Ga–O"}, "atoms_within_3.5_Å_xyz": "F 0.00 0.00 0.00; Ga -0.43 -0.64 2.07; In -0.41 2.16 0.27; Zn 1.83 0.14 -1.37; In -2.63 -0.13 -0.32; O -0.91 1.16 2.27; O -2.04 -1.29 1.28; O 1.06 -1.36 -2.34; O 1.46 -0.44 2.49; O 2.96 -0.29 0.19; O 1.75 2.27 1.00; O -2.43 1.85 -0.05; O -0.15 2.49 -1.81; Zn -0.72 -2.17 -2.07; O 0.29 -2.59 1.76; Ga 2.60 0.82 1.63; O -2.19 -0.90 -2.29; In 2.36 -2.14 1.36", "its_own_atoms'_wavenumbers_cm⁻¹": [312, 247, 191], "trapped_electrons'_Kohn–Sham_level_from_the_conduction_edge_eV": {"r²SCAN": -0.36, "HSE06": -0.97, "DD-PBE0": -1.82, "HISS": -1.5, "HSE06, relaxed": -1.06}, "formation_energy_eV": {"r²SCAN": 0.65, "HSE06": 0.51, "DD-PBE0": 0.12, "HISS": 0.24, "HSE06, relaxed": 0.47}, "of_which_the_images'_correction_in_r²SCAN_eV": 0.04, "to_add_for_a_free_energy_eV": {"against": "1 bar of F₂ and 0.2 bar of O₂", "100 °C": -0.07}}], "between_the_charges'_forms_in_r²SCAN_Å": {"+1 and −1": 0.2}, "levels_from_the_conduction_edge_eV": {"(+1/−1)": {"r²SCAN": 0.98, "HSE06": 0.8, "DD-PBE0": 0.42, "HISS": 0.51, "HSE06, relaxed": 0.76}}, "stablest_of_these_charges_at_the_conduction_edge,_before_any_hop": {"r²SCAN": "+1", "HSE06": "+1", "DD-PBE0": "+1", "HISS": "+1", "HSE06, relaxed": "+1"}, "those_methods_agree_on_it": true, "formation_energy_of_this_site's_bare_vacancy,_before_any_settling_elsewhere,_by_charge_eV": {"+2": {"r²SCAN": 3.61, "HSE06": 3.84, "DD-PBE0": 4.69, "HISS": 4.87, "HSE06, relaxed": 3.91}, "0": {"r²SCAN": 3.63, "HSE06": 3.4, "DD-PBE0": 3.46, "HISS": 3.84, "HSE06, relaxed": 3.39}}, "energy_of_filling_it_from_½F₂,_with_electrons_at_the_conduction_edge_eV": {"from charge 0 to +1": {"r²SCAN": -4.93, "HSE06": -4.5, "DD-PBE0": -4.18, "HISS": -4.63, "HSE06, relaxed": -4.45}, "from charge +2 to +1": {"r²SCAN": -4.92, "HSE06": -4.94, "DD-PBE0": -5.4, "HISS": -5.66, "HSE06, relaxed": -4.96}}, "if_it_parts_into_that_vacancy_and_a_distant_ion": {"added_ions_compared_in_this_cell": 4, "formation_energy_of_the_lowest_at_−1_eV": {"r²SCAN": -3.49, "HSE06": -3.49, "DD-PBE0": -3.95, "HISS": -4.19, "HSE06, relaxed": -3.53}, "its_sum_with_the_neutral_vacancy's_eV": {"r²SCAN": 0.14, "HSE06": -0.1, "DD-PBE0": -0.49, "HISS": -0.35, "HSE06, relaxed": -0.13}, "that_sum_over_the_searched_form_at_−1_eV": {"r²SCAN": -0.51, "HSE06": -0.61, "DD-PBE0": -0.61, "HISS": -0.58, "HSE06, relaxed": -0.6}, "level_(+1/−1)_with_that_sum,_from_the_conduction_edge_eV": {"r²SCAN": 0.72, "HSE06": 0.5, "DD-PBE0": 0.11, "HISS": 0.22, "HSE06, relaxed": 0.46}}, "notes": ["At charge −1, in r²SCAN, the highest filled level lies within 0.55 eV of the conduction edge, so in a larger cell the band may take its electrons.", "At charge −1, the film doesn't go back once the defect is undone, but in r²SCAN stays 0.57 eV over where it began.", "At charge −1, r²SCAN's search also reached a form that is 0.21 eV lower, but isn't counted, as it traps its charge on other atoms.", "In r²SCAN, HSE06, DD-PBE0, HISS and relaxed HSE06 it's a shallow donor here, unless the ion can leave its site behind, and this form at −1 is at most metastable."], "note_on_the_runs": "A run of rough relaxations has up to four, with the time of all and the steps of the longest.", "run_times": ["rough r²SCAN relaxations of a search, in our DFT code, 30 runs (168 atoms): 52 to 3,470 s each on 4 vCPUs (AMD EPYC, Intel Xeon).", "relaxations with a learned potential, and not DFT (168 atoms): 7 s on one shared H100.", "r²SCAN relaxation and single point, in our DFT code, 3 runs (168 atoms): 195 to 223 s each on 8 vCPUs (AMD EPYC).", "single points in HSE06, DD-PBE0, HISS, with the search for lower states, in our DFT code, 2 runs (168 atoms): 43 to 50 s each on one H100.", "HSE06 relaxation and single point, in our DFT code, 2 runs (168 atoms): 24 to 25 s each on one H100.", "r²SCAN force constants by finite differences, in our DFT code, 3 runs (168 atoms): 234 to 286 s each on 8 vCPUs (AMD EPYC).", "the molecule F₂ in each method, with its modes, in our DFT code (2 atoms): 120 s on 8 vCPUs (AMD EPYC).", "the molecule O₂ in each method, in our DFT code (2 atoms): 231 s on 8 vCPUs (AMD EPYC).", "r²SCAN relaxation and single point, in our DFT code (168 atoms): 12 s on one H200.", "single points in HSE06, DD-PBE0, HISS, with the search for lower states, in our DFT code (168 atoms): 46 s on one H200.", "HSE06 relaxation and single point, in our DFT code (168 atoms): 19 s on one H200.", "single points in r²SCAN, HSE06, DD-PBE0, HISS, with the search for lower states, in our DFT code (168 atoms): 130 s on one H100.", "single points in HSE06, with the search for lower states, in our DFT code (168 atoms): 35 s on one H200."]}